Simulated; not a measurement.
{"formula": "Mg3CdTe4", "space_group": "P-43m", "property": "a dopant's or impurity's charge states, levels and formation energy", "of": {"defect": "C on Cd's site"}, "series": ["Guests on Cd's site in Mg3CdTe4 (P-43m)", "C on Cd's site in different crystals"], "results": {"r²SCAN+rVV10": {"method": {"name": "r²SCAN+rVV10 supercell at one k-point, searched from several starting structures in PBEsol, corrected for its size, and set against HSE06's band edges, with the energies of the states that are stable or nearly so from a larger supercell of 96 atoms", "program": "VASP 6.6.1 for the supercells and the alignment of the band edges, and our DFT code for the host's permittivities, gap in HSE06 and competing phases, with our own scripts for the search, the relaxations and the size correction", "known_error": "As it's run here, against 16 measured levels of s and p elements on a site (12 in Si or Ge), this method was 0.09 eV off on average, or 7% of the gap (34% at worst), where guessing mid-gap is 31% off. That passed our mark. It gave no value for 2 more. The tests of the method as it's run here weren't blind: the calculation, and our rules for which values count, were refined after results on those cases had been seen, though nothing was fitted to them. Formation energies were checked only for 8 interstitial 3d metals in Si, and were 0.43 eV (16%) from measured ones on average, and mostly too low.", "formation_energies": "They are VASP's, all raised by 0.04 eV, which is our DFT code's difference from it on single points at a charge of 0, each with its own elements. That is because VASP's PAW files here are lighter."}, "values": {"host_band_gap_in_HSE06_eV": 2.75, "stable_charges": [2, 1, 0, -1, -2], "further_charges_may_be_stable": true, "transition_levels": [{"charges": "+2/+1", "above_valence_band_eV": 0.43, "below_conduction_band_eV": 2.32}, {"charges": "+1/0", "above_valence_band_eV": 0.92, "below_conduction_band_eV": 1.83}, {"charges": "0/-1", "above_valence_band_eV": 2.24, "below_conduction_band_eV": 0.52}, {"charges": "-1/-2", "above_valence_band_eV": 2.44, "below_conduction_band_eV": 0.31}], "formation_energy_with_fermi_level_at_valence_band_top_eV": {"+2": 3.81, "+1": 4.24, "0": 5.17, "-1": 7.4, "-2": 9.84}, "formation_energy_with_fermi_level_in_mid_gap_eV": 5.17, "growth_for_these_energies": {"favours_the_defect": "most", "chemical_potentials_from_elements_at_0_K_eV": {"C": 0.0, "Cd": -0.94}, "in_equilibrium_with": ["elemental C", "solid CdTe from the Materials Project", "solid MgTe₂ from the Materials Project", "solid MgTe from the Materials Project"]}, "unpaired_electrons": {"+2": 0, "+1": 1, "0": 0, "-1": 1, "-2": 0}, "capture_of_a_carrier": {"charge_before": 1, "captures": "electron", "zero_phonon_line_eV": 1.83, "relaxation_energy_eV": 0.35, "mean_phonon_energy_meV": 23, "huang_rhys_factor": 15.1, "classical_barrier_to_nonradiative_capture_eV": 1.57, "emission_peak_if_radiative_eV": 1.48, "emission_width_at_300_K_eV": 0.33}}, "bader_charges": {"method": "Bader's partition of r²SCAN+rVV10's density in our DFT code, on VASP's structures and spins, in units of e. They are usually much smaller than formal charges.", "by_the_cell's_charge": {"+2": {"guest": -0.8, "atom_that_it_replaces": 0.62, "nearest_neighbours": [{"element": "Te", "count": 4, "mean_charge": -0.64, "in_the_perfect_crystal": -1.36}]}, "+1": {"guest": -0.62, "atom_that_it_replaces": 0.62, "nearest_neighbours": [{"element": "Te", "count": 4, "mean_charge": -0.86, "in_the_perfect_crystal": -1.36}]}, "0": {"guest": -0.44, "atom_that_it_replaces": 0.62, "nearest_neighbours": [{"element": "Te", "count": 4, "mean_charge": -1.08, "in_the_perfect_crystal": -1.36}]}, "−1": {"guest": -1.0, "atom_that_it_replaces": 0.62, "nearest_neighbours": [{"element": "Mg", "count": 1, "mean_charge": 1.62, "in_the_perfect_crystal": 1.6}, {"element": "Te", "count": 2, "mean_charge": -0.79, "in_the_perfect_crystal": -1.36}]}, "−2": {"guest": -1.44, "atom_that_it_replaces": 0.62, "nearest_neighbours": [{"element": "Mg", "count": 3, "mean_charge": 1.62, "in_the_perfect_crystal": 1.6}, {"element": "Te", "count": 2, "mean_charge": -0.91, "in_the_perfect_crystal": -1.36}]}}}, "second_code": {"method": "Our DFT code repeated the stable states in r²SCAN+rVV10 as single points on VASP's structures and spins, with its own PAW files and its own energies of the elements. It then searched each for a lower electronic state, with the spin free and the atoms held. The structures, the band edges, any change in a larger supercell and any hydrogen-like estimate are taken from the first calculation, so those aren't checked.", "levels_above_valence_band": {"(+2/+1)": {"VASP_eV": 0.43, "dft_eV": 0.45, "difference_as_percent_of_the_gap": 0.8}, "(+1/0)": {"VASP_eV": 0.92, "dft_eV": 0.94, "difference_as_percent_of_the_gap": 0.5}, "(0/−1)": {"VASP_eV": 2.24, "dft_eV": 2.24, "difference_as_percent_of_the_gap": 0.0}, "(−1/−2)": {"VASP_eV": 2.44, "dft_eV": 2.44, "difference_as_percent_of_the_gap": 0.0}}, "formation_energy_from_the_elements_in_mid_gap": {"VASP_eV": 6.07, "dft_eV": 6.11, "difference_as_percent": 0.7}, "search_by_charge": {"+2": "It found no state more than 0.05 eV lower.", "+1": "It found no state more than 0.05 eV lower.", "0": "It found no state more than 0.05 eV lower.", "−1": "It found no state more than 0.05 eV lower.", "−2": "It found no state more than 0.05 eV lower."}}, "g0w0": {"method": "Our DFT code ran G₀W₀ from r²SCAN, without spin–orbit coupling, on the host's own cell, with a k-mesh of 3×3×3, and on the defect's closed shells, with the supercell's 48 sites and one k-point. A closed shell's quasiparticle gives the level with the atoms held, and our own code corrects that for the cell's size, taking its charge as a point. VASP's energy of the relaxation that follows is added where an electron leaves, and subtracted where one arrives. A level that takes several electrons at once is the mean of its steps. These levels weren't converged in the cell's size or checked against measurements, and a d or f level can depend strongly on the functional from which G₀W₀ starts.", "host's_gap_eV": 3.29, "levels": {"(+2/+1)": {"r²SCAN+rVV10's_level_as_percent_of_HSE06's_gap": 16, "G₀W₀'s_level_above_its_valence_band_eV": 0.86, "as_percent_of_its_gap": 26, "steps": [{"from_charge": 2, "to_charge": 1, "G₀W₀'s_level_with_the_atoms_held_eV": 1.2, "r²SCAN+rVV10's_relaxation_energy_eV": 0.32, "change_in_a_larger_supercell_eV": -0.03}]}, "(+1/0)": {"r²SCAN+rVV10's_level_as_percent_of_HSE06's_gap": 34, "G₀W₀'s_level_above_its_valence_band_eV": 1.24, "as_percent_of_its_gap": 38, "steps": [{"from_charge": 0, "to_charge": 1, "G₀W₀'s_level_with_the_atoms_held_eV": 1.0, "r²SCAN+rVV10's_relaxation_energy_eV": 0.28, "change_in_a_larger_supercell_eV": -0.04}]}, "(0/−1)": {"r²SCAN+rVV10's_level_as_percent_of_HSE06's_gap": 81, "G₀W₀'s_level_above_its_valence_band_eV": 2.71, "as_percent_of_its_gap": 82, "steps": [{"from_charge": 0, "to_charge": -1, "G₀W₀'s_level_with_the_atoms_held_eV": 3.61, "r²SCAN+rVV10's_relaxation_energy_eV": 0.96, "doubt": "Relaxed from its copy nearest the initial structure, the final state lies 0.10 eV lower in this supercell, so the relaxation energy is unsure by at least that difference.", "change_in_a_larger_supercell_eV": 0.06}]}, "(−1/−2)": {"r²SCAN+rVV10's_level_as_percent_of_HSE06's_gap": 89, "G₀W₀'s_level_above_its_valence_band_eV": 2.73, "as_percent_of_its_gap": 83, "steps": [{"from_charge": -2, "to_charge": -1, "G₀W₀'s_level_with_the_atoms_held_eV": 1.93, "r²SCAN+rVV10's_relaxation_energy_eV": 0.78, "change_in_a_larger_supercell_eV": 0.02}]}}}}, "HSE06": {"method": {"name": "HSE06 supercell at one k-point, with the atoms relaxed from where r²SCAN+rVV10 left them after a search in PBEsol, and also from where the other hybrid did, and corrected for its size, with r²SCAN+rVV10's changes of energy in a larger supercell of 96 atoms", "program": "Our DFT code, after the semilocal runs in VASP 6.6.1, with our own scripts for the search, the relaxations and the size correction", "known_error": "As it's run here, against 18 measured levels of s and p elements on a site (13 in Si or Ge), this method was 0.08 eV off on average, or 9% of the gap (36% at worst), and mostly too high, where guessing mid-gap is 32% off. That passed our mark. The tests of the method as it's run here weren't blind: the calculation, and our rules for which values count, were refined after results on those cases had been seen, though nothing was fitted to them."}, "values": {"host_band_gap_eV": 2.75, "stable_charges": [2, 1, 0, -1, -2], "further_charges_may_be_stable": true, "transition_levels": [{"charges": "+2/+1", "above_valence_band_eV": 0.63, "below_conduction_band_eV": 2.12}, {"charges": "+1/0", "above_valence_band_eV": 1.02, "below_conduction_band_eV": 1.73}, {"charges": "0/-1", "above_valence_band_eV": 2.14, "below_conduction_band_eV": 0.61}, {"charges": "-1/-2", "above_valence_band_eV": 2.41, "below_conduction_band_eV": 0.34}], "capture_of_a_carrier": {"charge_before": 1, "captures": "electron", "zero_phonon_line_eV": 1.73, "relaxation_energy_eV": 0.34, "mean_phonon_energy_meV": 24, "huang_rhys_factor": 14.2, "classical_barrier_to_nonradiative_capture_eV": 1.42, "emission_peak_if_radiative_eV": 1.39, "emission_width_at_300_K_eV": 0.32}}}, "DD-RSH-CAM": {"method": {"name": "DD-RSH-CAM supercell at one k-point, with the atoms relaxed from where r²SCAN+rVV10 left them after a search in PBEsol, and also from where the other hybrid did, and corrected for its size, with r²SCAN+rVV10's changes of energy in a larger supercell of 96 atoms", "program": "Our DFT code, after the semilocal runs in VASP 6.6.1, with our own scripts for the search, the relaxations and the size correction", "known_error": "As it's run here, against 16 measured levels of s and p elements on a site (13 in Si or Ge), this method was 0.10 eV off on average, or 10% of the gap (42% at worst), and mostly too high, where guessing mid-gap is 31% off. That passed our mark. It gave no value for 2 more. The tests of the method as it's run here weren't blind: the calculation, and our rules for which values count, were refined after results on those cases had been seen, though nothing was fitted to them."}, "values": {"host_band_gap_eV": 3.36, "stable_charges": [2, 1, 0, -1, -2], "further_charges_may_be_stable": true, "transition_levels": [{"charges": "+2/+1", "above_valence_band_eV": 0.89, "below_conduction_band_eV": 2.46}, {"charges": "+1/0", "above_valence_band_eV": 1.29, "below_conduction_band_eV": 2.07}, {"charges": "0/-1", "above_valence_band_eV": 2.41, "below_conduction_band_eV": 0.94}, {"charges": "-1/-2", "above_valence_band_eV": 2.85, "below_conduction_band_eV": 0.51}]}}}, "formation_energy_from_the_elements_in_mid_gap": {"about": "The guest comes from its element at 0 K, and any atom that it replaces returns to its own, so no compound limits their chemical potentials. The Fermi level is in the middle of HSE06's gap, and each method has its own lowest charge there. The elements have r²SCAN's structures and magnetic orders in each method, but for weak moments and moves worth under 0.05 eV, and any change that r²SCAN found in a larger supercell is added in each. Unless it's noted otherwise, the r²SCAN and rev-vdW-DF2 values are VASP's, shifted by our DFT code's difference from it on single points in r²SCAN. The HSE06 value comes from the same code and supercells as its levels, with no dispersion forces. The rev-vdW-DF2 value comes from single points in VASP on r²SCAN's structures and spins, at each charge within 0.5 eV of the lowest in r²SCAN. HSE06's and rev-vdW-DF2's formation energies haven't been checked against measurements.", "r²SCAN+rVV10": {"program": "VASP, shifted towards our DFT code", "charge": 0, "energy_eV": 6.11}, "HSE06": {"program": "our DFT code", "charge": 0, "energy_eV": 6.46, "by_charge_with_fermi_level_at_valence_band_top_eV": {"+2": 4.81, "+1": 5.44, "0": 6.46, "−1": 8.6, "−2": 11.01}}, "rev-vdW-DF2": {"program": "VASP, shifted towards our DFT code", "charge": 0, "energy_eV": 5.49}, "agreement": {"on_the_sign": "they agree", "spread_eV": 0.97, "spread_as_percent_of_the_mean_size": 16}}, "explaining_quantities": {"about": "These are for the first supercell, and the charges that came out stable, except those whose energy is only an estimate. Each functional relaxes from the last one's structure, and stops once it's predicted to gain under 8 meV more (16 in r²SCAN, after its first step), so distances may be a few hundredths of an Å off its own minimum, or still the last one's. One k-point can split bonds that should be equal, by as much as 6% for a soft centre in a narrow gap, and so a splitting of that size doesn't show a real distortion. A guest's move off its site may be false too. Orbitals are Kohn–Sham ones at the supercell's one k-point, which misses the band edges, and count from that functional's own valence-band top with no correction for the cell's charge, so they aren't transition levels. The nearest atoms needn't all be bonded.", "host_band_edges_on_r²SCAN+rVV10's_structure_with_the_mean_potentials_aligned": {"r²SCAN+rVV10": {"valence_band_top_eV": 0.0, "conduction_band_bottom_eV": 2.4}, "HSE06": {"valence_band_top_eV": -0.29, "conduction_band_bottom_eV": 2.46}}, "host_static_permittivity_in_r²SCAN_principal_values": [7.9, 7.9, 7.9], "r²SCAN+rVV10": {"moments_and_shares": "within VASP's atomic spheres", "nearest_atoms_of_the_replaced_atom_Å": {"Te": [2.83, 2.83, 2.83, 2.83]}, "by_charge": {"+2": {"no_atom_moved_in_this_functional": true, "nearest_atoms_Å": {"Te": [2.27, 2.27, 2.27, 2.28]}, "guest_off_its_site_Å": 0.05, "largest_move_of_a_host_atom_Å": 0.59, "the_cell's_moment_μB": 0, "highest_filled_orbital": {"eV": -0.31, "percent_on_the_guest": 0}, "lowest_empty_orbital": {"eV": 0.75, "percent_on_the_guest": 25}}, "+1": {"no_atom_moved_in_this_functional": true, "nearest_atoms_Å": {"Te": [2.35, 2.35, 2.35, 2.35]}, "guest_off_its_site_Å": 0.04, "largest_move_of_a_host_atom_Å": 0.51, "the_cell's_moment_μB": 1, "moment_on_the_guest_μB": 0.14, "highest_filled_orbital": {"eV": 0.57, "percent_on_the_guest": 23}, "lowest_empty_orbital": {"eV": 0.98, "percent_on_the_guest": 24}}, "0": {"no_atom_moved_in_this_functional": true, "nearest_atoms_Å": {"Te": [2.44, 2.45, 2.45, 2.45]}, "guest_off_its_site_Å": 0.01, "largest_move_of_a_host_atom_Å": 0.39, "the_cell's_moment_μB": 0, "highest_filled_orbital": {"eV": 0.77, "percent_on_the_guest": 22}, "lowest_empty_orbital": {"eV": 2.62, "percent_on_the_guest": 39}}, "-1": {"nearest_atoms_Å": {"Te": [2.19, 2.22], "Mg": [2.25, 2.82]}, "guest_off_its_site_Å": 1.92, "largest_move_of_a_host_atom_Å": 1.48, "the_cell's_moment_μB": 1, "moment_on_the_guest_μB": 0.42, "highest_filled_orbital": {"eV": 0.69, "percent_on_the_guest": 20}, "lowest_empty_orbital": {"eV": 2.21, "percent_on_the_guest": 33}}, "-2": {"nearest_atoms_Å": {"Mg": [2.19, 2.34, 2.51], "Te": [2.25, 2.28]}, "guest_off_its_site_Å": 2.22, "largest_move_of_a_host_atom_Å": 1.66, "the_cell's_moment_μB": 0, "highest_filled_orbital": {"eV": 1.08, "percent_on_the_guest": 48}, "lowest_empty_orbital": {"eV": 2.43, "percent_on_the_guest": 34}}}}, "HSE06": {"moments_and_shares": "Hirshfeld's and Voronoi's, in our DFT code", "nearest_atoms_of_the_replaced_atom_Å": {"Te": [2.83, 2.83, 2.83, 2.83]}, "by_charge": {"+2": {"nearest_atoms_Å": {"Te": [2.25, 2.25, 2.25, 2.26]}, "guest_off_its_site_Å": 0.04, "largest_move_of_a_host_atom_Å": 0.61, "the_cell's_moment_μB": 0, "highest_filled_orbital": {"eV": -0.33, "percent_on_the_guest": 0}, "lowest_empty_orbital": {"eV": 1.43, "percent_on_the_guest": 16}}, "+1": {"nearest_atoms_Å": {"Te": [2.34, 2.34, 2.34, 2.35]}, "guest_off_its_site_Å": 0.03, "largest_move_of_a_host_atom_Å": 0.51, "the_cell's_moment_μB": 1, "moment_on_the_guest_μB": 0.12, "highest_filled_orbital": {"eV": 0.8, "percent_on_the_guest": 16}, "lowest_empty_orbital": {"eV": 1.53, "percent_on_the_guest": 16}}, "0": {"no_atom_moved_in_this_functional": true, "nearest_atoms_Å": {"Te": [2.44, 2.45, 2.45, 2.45]}, "guest_off_its_site_Å": 0.01, "largest_move_of_a_host_atom_Å": 0.39, "the_cell's_moment_μB": 0, "highest_filled_orbital": {"eV": 0.89, "percent_on_the_guest": 15}, "lowest_empty_orbital": {"eV": 3.07, "percent_on_the_guest": 25}}, "-1": {"nearest_atoms_Å": {"Te": [2.15, 2.17], "Mg": [2.24, 2.94]}, "guest_off_its_site_Å": 1.87, "largest_move_of_a_host_atom_Å": 1.52, "the_cell's_moment_μB": 1, "moment_on_the_guest_μB": 0.63, "highest_filled_orbital": {"eV": 0.68, "percent_on_the_guest": 19}, "lowest_empty_orbital": {"eV": 2.75, "percent_on_the_guest": 45}}, "-2": {"nearest_atoms_Å": {"Mg": [2.19, 2.34, 2.51], "Te": [2.24, 2.27]}, "guest_off_its_site_Å": 2.22, "largest_move_of_a_host_atom_Å": 1.66, "the_cell's_moment_μB": 0, "highest_filled_orbital": {"eV": 0.98, "percent_on_the_guest": 40}, "lowest_empty_orbital": {"eV": 2.92, "percent_on_the_guest": 21}}}}, "DD-RSH-CAM": {"moments_and_shares": "Hirshfeld's and Voronoi's, in our DFT code", "nearest_atoms_of_the_replaced_atom_Å": {"Te": [2.84, 2.84, 2.84, 2.84]}, "by_charge": {"+2": {"nearest_atoms_Å": {"Te": [2.25, 2.25, 2.25, 2.25]}, "guest_off_its_site_Å": 0.05, "largest_move_of_a_host_atom_Å": 0.62, "the_cell's_moment_μB": 0, "highest_filled_orbital": {"eV": -0.34, "percent_on_the_guest": 0}, "lowest_empty_orbital": {"eV": 1.91, "percent_on_the_guest": 16}}, "+1": {"nearest_atoms_Å": {"Te": [2.33, 2.33, 2.34, 2.34]}, "guest_off_its_site_Å": 0.03, "largest_move_of_a_host_atom_Å": 0.52, "the_cell's_moment_μB": 1, "moment_on_the_guest_μB": 0.12, "highest_filled_orbital": {"eV": 0.8, "percent_on_the_guest": 15}, "lowest_empty_orbital": {"eV": 2.02, "percent_on_the_guest": 15}}, "0": {"no_atom_moved_in_this_functional": true, "nearest_atoms_Å": {"Te": [2.44, 2.45, 2.45, 2.46]}, "guest_off_its_site_Å": 0.01, "largest_move_of_a_host_atom_Å": 0.39, "the_cell's_moment_μB": 0, "highest_filled_orbital": {"eV": 0.88, "percent_on_the_guest": 14}, "lowest_empty_orbital": {"eV": 3.67, "percent_on_the_guest": 25}}, "-1": {"nearest_atoms_Å": {"Te": [2.14, 2.15], "Mg": [2.22, 3.24]}, "guest_off_its_site_Å": 1.77, "largest_move_of_a_host_atom_Å": 1.56, "the_cell's_moment_μB": 1, "moment_on_the_guest_μB": 0.68, "highest_filled_orbital": {"eV": 0.71, "percent_on_the_guest": 12}, "lowest_empty_orbital": {"eV": 3.42, "percent_on_the_guest": 18}}, "-2": {"nearest_atoms_Å": {"Mg": [2.19, 2.34, 2.51], "Te": [2.24, 2.26]}, "guest_off_its_site_Å": 2.23, "largest_move_of_a_host_atom_Å": 1.66, "the_cell's_moment_μB": 0, "highest_filled_orbital": {"eV": 0.95, "percent_on_the_guest": 37}, "lowest_empty_orbital": {"eV": 3.5, "percent_on_the_guest": 21}}}}}, "structure": {"host": {"relaxed_in": "r²SCAN+rVV10", "relaxed_by": "our DFT code", "cell": {"a": 6.458}, "sites": [["Mg", "3c", 0, 0.5, 0.5], ["Cd", "1a", 0, 0, 0], ["Te", "4e", 0.2529, 0.2529, 0.2529]], "starting_structure": "an ordered model of a disordered alloy, made by putting other elements into a structure from the Materials Project or the Crystallography Open Database and relaxing it with the learned potential PET-OMat"}, "defect_in_r²SCAN+rVV10": {"supercell_vectors_Å": [[6.458, -6.458, 6.458], [6.458, -6.458, -6.458], [6.458, 12.917, 0.0]], "the_16_nearest_atoms_from_the_guest_by_charge_Å": {"+2": [["Te", -1.32, -1.31, 1.31], ["Te", -1.32, 1.31, -1.31], ["Te", 1.32, 1.31, 1.31], ["Te", 1.32, -1.31, -1.31], ["Mg", -0.11, 3.2, 3.13], ["Mg", -3.19, 0.12, 3.13], ["Mg", 0.12, 3.15, -3.17], ["Mg", 0.12, -3.2, 3.13], ["Mg", -0.11, -3.16, -3.17], ["Mg", 3.2, -0.12, 3.14], ["Mg", -3.16, -0.12, -3.18], ["Mg", 3.17, 0.12, -3.17], ["Mg", 3.2, 3.16, -0.13], ["Mg", -3.2, -3.17, -0.13], ["Mg", -3.17, 3.21, 0.09], ["Mg", 3.18, -3.21, 0.09]], "+1": [["Te", -1.36, -1.36, 1.35], ["Te", 1.36, 1.35, 1.35], ["Te", -1.36, 1.35, -1.36], ["Te", 1.36, -1.36, -1.36], ["Mg", -0.07, 3.17, 3.11], ["Mg", 0.08, -3.17, 3.11], ["Mg", -3.17, 0.08, 3.12], ["Mg", 0.06, 3.14, -3.15], ["Mg", 3.17, -0.08, 3.12], ["Mg", -0.05, -3.14, -3.15], ["Mg", -3.14, -0.06, -3.16], ["Mg", 3.15, 0.05, -3.16], ["Mg", 3.17, 3.14, -0.07], ["Mg", -3.17, -3.15, -0.07], ["Mg", -3.16, 3.18, 0.04], ["Mg", 3.17, -3.19, 0.04]], "0": [["Te", 1.41, 1.4, 1.41], ["Te", -1.41, 1.41, -1.42], ["Te", 1.42, -1.42, -1.41], ["Te", -1.41, -1.41, 1.42], ["Mg", -0.03, 3.14, 3.12], ["Mg", 3.15, -0.04, 3.13], ["Mg", -3.15, 0.02, 3.14], ["Mg", 3.16, 3.13, -0.01], ["Mg", 0.03, -3.16, 3.13], ["Mg", 0.01, -3.15, -3.14], ["Mg", -3.15, -3.14, 0.0], ["Mg", -3.14, 0.0, -3.15], ["Mg", 0.01, 3.15, -3.15], ["Mg", 3.16, -0.01, -3.15], ["Mg", -3.15, 3.17, -0.01], ["Mg", 3.16, -3.18, 0.0]], "-1": [["Te", -0.43, 0.01, -2.15], ["Te", 2.12, 0.21, 0.64], ["Mg", -1.34, -1.0, 1.5], ["Mg", -2.16, 1.68, -0.68], ["Mg", 0.85, 1.88, 2.54], ["Te", -0.41, -3.4, 0.68], ["Te", -0.77, 3.48, 0.91], ["Te", -3.84, 0.09, 0.85], ["Te", -0.69, 0.11, 4.01], ["Mg", 0.92, 1.78, -3.96], ["Mg", 4.03, 1.8, -0.82], ["Te", 2.46, -3.03, -2.24], ["Mg", -2.22, -1.69, -3.84], ["Mg", 3.84, -1.59, 2.3], ["Te", 2.5, 3.46, -2.43], ["Cd", 0.78, 5.07, -0.83]], "-2": [["Mg", -1.16, -1.39, 1.24], ["Te", 2.2, -0.21, 0.46], ["Te", -0.36, -0.37, -2.22], ["Mg", -1.8, 1.38, -0.59], ["Mg", 0.59, 1.48, 1.94], ["Te", -0.84, 3.54, 0.81], ["Te", -3.72, -0.25, 0.71], ["Te", -0.66, -0.23, 3.81], ["Te", -0.32, -3.84, 0.58], ["Mg", 0.78, 1.49, -4.01], ["Mg", 3.98, 1.56, -0.84], ["Te", 2.46, 3.17, -2.54], ["Mg", 3.8, -1.92, 2.21], ["Te", 2.49, -3.41, -2.4], ["Mg", -2.11, -1.99, -3.92], ["Cd", 0.8, 4.91, -1.0]]}}}, "notes": {"on all the methods": ["Charges from +2 to −2 were calculated, in a supercell of 48 atoms whose images lie 11.2 Å apart. There, at one mean-value k-point, away from Γ, VASP relaxed 61 defect structures with PBEsol, and then, with r²SCAN+rVV10, the best at each charge that the defect held. A relaxation stops, often at its first step in the second functional, once it is predicted to gain under 4 meV more in the first or 8 meV in the second (16 after its first step), and that gain is counted. One that runs out of steps may have up to 50 meV left. The size correction (after Kumagai and Oba) uses a static permittivity of 7.9. Of the structures in PBEsol, 36 began from random distortions, at charges of +2, +1, 0, −1 and −2. Where PBEsol left other forms near the best there, the lowest few were relaxed in r²SCAN+rVV10 too. Last, six in PBEsol began from the best structure of a nearby charge. That stage, with its finds carried to nearby charges, lowered the first supercell's own state by 0.18 eV at −1 and 0.59 eV at −2.", "At a charge of −2 it has moved so far that it is really an interstitial beside a vacancy.", "Only the nearest neighbours are listed, so longer bonds may be left out.", "Every value leaves out spin–orbit coupling, which in r²SCAN+rVV10 narrows the host's gap by 0.26 eV (11%).", "The host was relaxed with its symmetry kept. On a coarser k-mesh that both codes took, VASP's gap with the supercell's PAW files differs from our DFT code's in HSE06 by −0.081 eV (−3.0%), and in DD-RSH-CAM by −0.085 eV (−2.5%). The conduction-band bottom is set by our DFT code's gap, so depths below it from VASP's cells would change by as much against VASP's own.", "DD-RSH-CAM's share of exact exchange comes from the electronic permittivity in r²SCAN, and wasn't made self-consistent. Fitted to the screening in the random-phase approximation on r²SCAN's bands, its inverse range is 1.11 Å⁻¹.", "The search can still miss a lower structure. In 91 settled defects of a random sample, twelve further random starting structures at each charge that they held lowered the least energy at some Fermi level by over 0.1 eV in 11, in r²SCAN's first supercell. The median of those falls was 0.4 eV (17% of the gap), and the largest 1.9 eV. Counting unstable charges too, 27 of 424 states fell by over 0.1 eV. This record's values include no such further random structures.", "At a charge of −1, the stage with random starts replaced the search's earlier state, for a gain of under 0.5 eV. That earlier state didn't go on to any larger supercell or hybrid, where it could be the lower. ", "To scale any error here, 0.1 eV is 3.6% of this crystal's gap in HSE06. The tests and other runs of ours that the methods' notes cite mostly used earlier builds of the programs."], "on r²SCAN+rVV10": ["Aligned by the mean electrostatic potential, HSE06's valence-band top lies 0.29 eV below r²SCAN+rVV10's, and its conduction-band bottom 0.06 eV above r²SCAN+rVV10's, whose gap is 2.40 eV with the supercell's settings. Unless it is said below, a deep level stays put while those edges move, so its depth changes by that edge's shift.", "With r²SCAN+rVV10, VASP also relaxed the states that are stable or nearly so in a larger supercell, of 96 atoms whose images lie 15.8 Å apart, and corrected them likewise. That changed their energies by +0.05 eV at +2, +0.02 eV at +1, −0.02 eV at 0, +0.04 eV at −1 and +0.06 eV at −2. The results include those changes, while the structures and the relaxation that follows a capture are the first cell's. Any other charge takes the change of the nearest one that was repeated. Counting from the valence-band top, the first cell alone gave (+2/+1) at 0.46 eV; (+1/0) at 0.96 eV; (0/−1) at 2.18 eV; (−1/−2) at 2.42 eV.", "At a charge of +2, it has 4 Te at 2.27 Å, where Cd had 4 Te at 2.83 Å. At a charge of +1, with one unpaired electron and 88% of the atoms' spin on one C and four Te, it has 4 Te at 2.35 Å, where Cd had 4 Te at 2.83 Å. At a charge of 0, it has 4 Te at 2.45 Å, where Cd had 4 Te at 2.83 Å. At a charge of −1, with one unpaired electron and 82% of the atoms' spin on one C, it has 2 Te at 2.19 to 2.22 Å and 1 Mg at 2.25 Å, where Cd had 4 Te at 2.83 Å (of which 2 Te are now 3.49 to 4.50 Å away), and lies 1.9 Å off the site, and one Mg atom has moved 1.5 Å towards the defect's site. At a charge of −2, it has 3 Mg at 2.19 to 2.51 Å and 2 Te at 2.25 to 2.28 Å, where Cd had 4 Te at 2.83 Å (of which 2 Te are now 3.90 to 4.86 Å away), and lies 2.2 Å off the site, and one Mg atom has moved 1.7 Å towards the defect's site.", "These energies put the crystal 1 meV per atom above its competing phases of other formulas, which is within the functional's error, so it is taken as level with them, which narrows the chemical potentials' range or fixes them.", "At a charge of +1 the defect can capture an electron from the conduction-band bottom, which frees 1.83 eV. The atoms then move, by 3.1 amu^½ Å in mass-weighted distance, and give 0.35 eV to phonons, so the emission peaks at 1.48 eV. Of that relaxation, 0.09 eV is the correction for the cell's size, mostly for the ions' polarisation beyond it. The motion and its forces are only those within the cell. By the forces that set off that motion, the phonons' mean energy is 23 meV, and so the Huang–Rhys factor is 15. That makes the band 0.21 eV wide at half its height in the cold, and 0.33 eV at 300 K. The two states' parabolas cross 1.6 eV up, which is the classical barrier to capture without light. Any error in HSE06's gap passes into these energies. Stiff modes rule the phonons' mean energy, so the Huang–Rhys factor is a lower bound. In our tests of an earlier version of this method in GaN, emission peaks were 0.15 to 0.9 eV too low, or 4 to 26% of its gap.", "The search stops at a charge of −2, though the defect may have room for more electrons. So a level may be missing, and the formation energy too high where the Fermi level is high.", "The charge −1 is stable by only 0.10 eV, which is within this method's error, so it may not be stable at all. HSE06 often makes so wide a gap too narrow, by a few tenths of an eV or, in the widest, by over 2 eV, so levels may lie further from one edge or both than is given, and one just inside the true gap may be missed. The edges' error also passes into the formation energies of charged states, and of those with a shallow or localised carrier.", "The chemical potentials rest on energies at 0 K in r²SCAN+rVV10, by our DFT code, of the elements, the host and any competing phases, each relaxed within its symmetry and searched for lower magnetic states in small cells. Those phases were picked from lists of known and predicted crystals by earlier calculations and learned potentials' estimates, so one may have been missed. Unmeasured cells that seem to be only the host with a little of the guest weren't counted."], "on HSE06": ["Our DFT code then relaxed the perfect cell and six of the defect's structures in HSE06, on the same lattice but without dispersion forces. The perfect cell's atoms hardly moved. The valence-band top and the gap of 2.75 eV are HSE06's by our DFT code for the crystal's own cell, whose atoms were relaxed likewise, but on a k-mesh and with its symmetry kept. That hardly changed the gap.", "At each structure's end our DFT code searched for a lower electronic state, with the net spin free. The atoms were held in that search, so it can miss a state that is lower only once they have moved. For the states that count it found none more than 0.03 eV lower.", "At a charge of −1 the defect was also relaxed from the structure and spin that it has in DD-RSH-CAM, which gave no clearly lower state that it holds tightly.", "With r²SCAN+rVV10, VASP also relaxed the states that are stable or nearly so in a larger supercell, of 96 atoms whose images lie 15.8 Å apart, and corrected them likewise. That changed their energies by +0.05 eV at +2, +0.02 eV at +1, −0.02 eV at 0, +0.04 eV at −1 and +0.06 eV at −2. HSE06 wasn't run in that cell, and its energies at those charges are given the same changes. Any other charge takes the change of the nearest one that was repeated.", "Counting from the valence-band top, the study from r²SCAN+rVV10's energies, in the same gap, has (+2/+1) at 0.43 eV; (+1/0) at 0.92 eV; (0/−1) at 2.24 eV; (−1/−2) at 2.44 eV.", "At a charge of +2, it has 4 Te at 2.25 Å, where Cd had 4 Te at 2.83 Å. At a charge of +1, with one unpaired electron and 76% of the atoms' spin on four Te and one C, it has 4 Te at 2.34 Å, where Cd had 4 Te at 2.83 Å. At a charge of 0, it has 4 Te at 2.45 Å, where Cd had 4 Te at 2.83 Å. At a charge of −1, with one unpaired electron and 63% of the atoms' spin on one C, it has 2 Te at 2.16 Å and 1 Mg at 2.24 Å, where Cd had 4 Te at 2.83 Å (of which 2 Te are now 3.50 to 4.46 Å away), and lies 1.9 Å off the site, and one Mg atom has moved 1.5 Å towards the defect's site. At a charge of −2, it has 3 Mg at 2.19 to 2.51 Å and 2 Te at 2.24 to 2.27 Å, where Cd had 4 Te at 2.83 Å (of which 2 Te are now 3.90 to 4.85 Å away), and lies 2.2 Å off the site, and one Mg atom has moved 1.7 Å towards the defect's site.", "The defect's own relaxation in HSE06 gained 0.02 eV at +2, 0.01 eV at +1, 0.00 eV at 0, 0.03 eV at −1 and 0.01 eV at −2.", "The atoms then move, by 3.2 amu^½ Å in mass-weighted distance, and give 0.34 eV to phonons, so the emission peaks at 1.39 eV. Of that relaxation, 0.09 eV is the correction for the cell's size, mostly for the ions' polarisation beyond it. The motion and its forces are only those within the cell. By the forces that set off that motion, the phonons' mean energy is 24 meV, and so the Huang–Rhys factor is 14. That makes the band 0.21 eV wide at half its height in the cold, and 0.32 eV at 300 K. The two states' parabolas cross 1.4 eV up, which is the classical barrier to capture without light. Any error in HSE06's gap passes into these energies. Stiff modes rule the phonons' mean energy, so the Huang–Rhys factor is a lower bound. This hybrid's light, as it's calculated here, wasn't checked against measurement.", "The search stops at a charge of −2, though the defect may have room for more electrons. So a level may be missing where the Fermi level is high.", "HSE06 often makes so wide a gap too narrow, by a few tenths of an eV or, in the widest, by over 2 eV, so levels may lie further from one edge or both than is given, and one just inside the true gap may be missed."], "on DD-RSH-CAM": ["Our DFT code then relaxed the perfect cell and six of the defect's structures in DD-RSH-CAM, on the same lattice but without dispersion forces. The perfect cell's atoms moved by up to 0.01 Å, which gained 0.00 eV, and the defect's structures were given the same moves beforehand. The valence-band top and the gap of 3.36 eV are DD-RSH-CAM's by our DFT code for the crystal's own cell, whose atoms were relaxed likewise, but on a k-mesh and with its symmetry kept. That narrowed the gap by 0.01 eV. DD-RSH-CAM's share of exact exchange falls from 100% at short range to 18% at long range, which is the inverse of the crystal's electronic permittivity, and is half way between at 0.4 Å.", "At each structure's end our DFT code searched for a lower electronic state, with the net spin free. The atoms were held in that search, so it can miss a state that is lower only once they have moved. For the states that count it found none more than 0.03 eV lower.", "At a charge of −1 the defect was also relaxed from the structure and spin that it has in HSE06, which gave no clearly lower state that it holds tightly.", "With r²SCAN+rVV10, VASP also relaxed the states that are stable or nearly so in a larger supercell, of 96 atoms whose images lie 15.8 Å apart, and corrected them likewise. That changed their energies by +0.05 eV at +2, +0.02 eV at +1, −0.02 eV at 0, +0.04 eV at −1 and +0.06 eV at −2. DD-RSH-CAM wasn't run in that cell, and its energies at those charges are given the same changes. Any other charge takes the change of the nearest one that was repeated.", "Counting from the valence-band top, the study from r²SCAN+rVV10's energies, in HSE06's gap of 2.8 eV, has (+2/+1) at 0.43 eV; (+1/0) at 0.92 eV; (0/−1) at 2.24 eV; (−1/−2) at 2.44 eV. That puts (+2/+1) 2.32 eV, (+1/0) 1.83 eV, (0/−1) 0.52 eV and (−1/−2) 0.32 eV below HSE06's conduction-band bottom.", "At a charge of +2, it has 4 Te at 2.25 Å, where Cd had 4 Te at 2.83 Å. At a charge of +1, with one unpaired electron and 77% of the atoms' spin on four Te and one C, it has 4 Te at 2.34 Å, where Cd had 4 Te at 2.83 Å. At a charge of 0, it has 4 Te at 2.45 Å, where Cd had 4 Te at 2.83 Å. At a charge of −1, with one unpaired electron and 68% of the atoms' spin on one C, it has 2 Te at 2.15 Å and 1 Mg at 2.22 Å, where Cd had 4 Te at 2.83 Å (of which 2 Te are now 3.47 to 4.36 Å away), and lies 1.8 Å off the site, and one Mg atom has moved 1.6 Å towards the defect's site. At a charge of −2, it has 3 Mg at 2.19 to 2.51 Å and 2 Te at 2.25 Å, where Cd had 4 Te at 2.83 Å (of which 2 Te are now 3.90 to 4.87 Å away), and lies 2.2 Å off the site, and one Mg atom has moved 1.7 Å towards the defect's site.", "The defect's own relaxation in DD-RSH-CAM gained 0.05 eV at +2, 0.02 eV at +1, 0.00 eV at 0, 0.07 eV at −1 and 0.01 eV at −2.", "Of that relaxation, 0.09 eV is the correction for the cell's size, mostly for the ions' polarisation beyond it. The motion and its forces are only those within the cell. By the forces that set off that motion, the phonons' mean energy is 25 meV, and so the Huang–Rhys factor is 14. That makes the band 0.21 eV wide at half its height in the cold, and 0.32 eV at 300 K. The two states' parabolas cross 2.2 eV up, which is the classical barrier to capture without light. Any error in DD-RSH-CAM's gap passes into these energies. Stiff modes rule the phonons' mean energy, so the Huang–Rhys factor is a lower bound. This hybrid's light, as it's calculated here, wasn't checked against measurement.", "The search stops at a charge of −2, though the defect may have room for more electrons. So a level may be missing where the Fermi level is high."]}, "run_times": ["HSE06 single point, with a search for lower states, in our DFT code, 2 runs (48 atoms): 227 to 701 s each on 8 vCPUs (Intel Xeon).", "HSE06 relaxation, with a search for lower states, in our DFT code, 7 runs (48 atoms): 269 to 747 s each on 8 vCPUs (AMD EPYC, Intel Xeon).", "HSE06 band edges of the host in our DFT code, 2 runs (8 atoms): 9 to 14 s each on 16 vCPUs (AMD EPYC).", "HSE06 relaxation of the host's own cell in our DFT code (8 atoms): 12 s on 8 vCPUs (Intel Xeon).", "DD-RSH-CAM single point, with a search for lower states, in our DFT code, 2 runs (48 atoms): 263 to 725 s each on 8 vCPUs (Intel Xeon).", "DD-RSH-CAM relaxation, with a search for lower states, in our DFT code, 7 runs (48 atoms): 403 to 2,932 s each on 8 vCPUs (AMD EPYC, Intel Xeon).", "DD-RSH-CAM band edges of the host in our DFT code, 2 runs (8 atoms): 14 to 17 s each on 16 vCPUs (AMD EPYC).", "DD-RSH-CAM relaxation of the host's own cell in our DFT code (8 atoms): 51 s on 8 vCPUs (Intel Xeon).", "HSE06 single point of a reference in our DFT code, 2 runs (2 to 4 atoms): 16 to 35 s each on 8 vCPUs (AMD EPYC).", "r²SCAN+rVV10 single point, with a search for lower states, in our DFT code, 6 runs (48 atoms): 70 to 207 s each on 8 vCPUs (Intel Xeon).", "r²SCAN+rVV10 single point of a reference in our DFT code, 2 runs (2 to 4 atoms): 4 s each on 8 vCPUs (AMD EPYC).", "G₀W₀ of the host in our DFT code (8 atoms): 9 s on 16 vCPUs (AMD EPYC).", "G₀W₀ of a doped supercell in our DFT code, 3 runs (48 atoms): 80 to 314 s each on 16 vCPUs (AMD EPYC)."]}